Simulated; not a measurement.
{"formula": "YB", "space_group": "Cmcm", "property": "one free layer's structure and bands, and the energy to peel it off the crystal", "method": {"name": "r²SCAN+rVV10", "program": "dft", "known_error": "Layers with moments or a Hubbard U are all but untested against measurement, and in our tests of r²SCAN+rVV10 on others its exfoliation energies lay within the wide scatter of measurements for three crystals and 35% under the one measurement for a fourth, and of gapless layers only graphene has been compared, whose work function it put 0.3 eV too low."}, "notes": ["The layer's values leave out spin–orbit coupling.", "r²SCAN can give a metal moments that the real one lacks, so the layer's may be false, and so may the bands that it has with them.", "The layer was relaxed with about 14 Å of vacuum between its images, keeping its symmetry, and wasn't tested for distortions or unstable vibrations. Its cell is converged to about 0.3% by its stress, with any steps made between relaxations in fixed cells.", "The space group and the ground state are the bulk crystal's, as are the sizes of the errors in the later notes, though their warnings about the method hold for the layer too."], "caution": "Some of these results are doubtful; see the notes after them.", "structure": {"free_layer": {"layer_group_in_its_standard_setting": "pmma", "cell": {"a": 3.205, "b": 3.541, "gamma": 90.0}, "columns": ["element", "x", "y", "height_Å"], "atoms": [["Y", 0.75, 0.0, -1.551], ["Y", 0.25, 0.0, 1.551], ["B", 0.25, 0.5, -0.345], ["B", 0.75, 0.5, 0.345]], "relaxed_in": "r²SCAN+rVV10"}, "bulk_crystal": {"cell": {"a": 3.553, "b": 12.916, "c": 3.187}, "sites": [["Y", "4c", 0, 0.1254, 0.25], ["B", "4c", 0, 0.477, 0.25]], "relaxed_in": "r²SCAN+rVV10", "starting_structure": "a calculated one from the Alexandria database"}}, "values": {"exfoliation_energy_meV_per_Å2": 110.5, "exfoliation_energy_meV_per_atom": 313, "layer_band_gap_eV": 0.0, "layer_states_at_fermi_level_per_eV_per_atom": 0.48, "layer_work_function_eV": 3.49, "layer_magnetic_order": "ferromagnetic", "layer_net_moment_μB_per_formula_unit": 0.24, "layer_thickness_between_outermost_nuclei_Å": 3.1, "layer_strain_when_freed_percent": {"least": -0.3, "greatest": 0.6}, "layer_spacing_in_the_crystal_Å": 6.46, "shortest_contact_between_layers_Å": 4.01}, "ground_state": {"method": "r²SCAN+rVV10", "program": "dft", "energy_above_hull_meV_per_atom": 28, "magnetic_order": "none"}, "notes_on_the_results": {"notes": ["Unlike the crystal, the free layer has moments, from a start with parallel spins, which alone was tried.", "The shortest contact between the crystal's layers is Y–Y, which may be partly a chemical bond, unlike those in the van der Waals crystals of our tests."]}, "run_times": {"this_property": ["r²SCAN+rVV10 single point, 3 runs (4 atoms, 2,992 k-points): 8 to 15 s each on 16 vCPUs, summing to 35 s.", "r²SCAN+rVV10 single point, 4 runs (4 atoms, 272 k-points, cell with vacuum): from 20 s to 37 s (both of those: spin-polarised) on 4 vCPUs, summing to 1.7 min.", "r²SCAN+rVV10 relaxation in a fixed cell, 4 runs (4 atoms, 272 k-points, spin-polarised, cell with vacuum): from 11 s to 18 s (both of those: 5 steps) on 16 vCPUs (AMD EPYC), summing to 59 s.", "r²SCAN+rVV10 single point with band energies (4 atoms, 272 k-points, bands at 234 k-points, spin-polarised, cell with vacuum): 18 s on 16 vCPUs (AMD EPYC).", "Together these used 37 vCPU-minutes."]}}